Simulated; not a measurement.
{"formula": "SiSe2", "space_group": "P2_1/c", "property": "core-level shift in X-ray photoemission", "of": {"line": "Se 3d", "reference": "2H-NbSe₂, in space group 194"}, "method": {"name": "r²SCAN without spin–orbit coupling, with a core electron taken out of one atom in a supercell of 72 atoms, and the valence electrons relaxed (ΔSCF). Our own script subtracts the reference crystal's result", "program": "VASP 6.6.1, with our DFT code and pydefect 0.10.1 for a charged supercell's images", "known_error": "In our tests on 31 lines of mostly covalent crystals with a gap and no oxygen or halogen, it missed the measured shifts by 0.3 eV on average, usually too high, and by about 0.9 in diamond, AlN and ZnS, while in ionic oxides most shifts were about 1 eV too high."}, "notes": ["The hole leaves the supercell charged. The screening part includes a correction of +0.30 eV for its periodic images, with the electrons' permittivity of 4.6 to 5.4 that our DFT code gives in r²SCAN.", "Counted from the valence band's top, as the known error's measurements of such crystals are too, a shift tells as much of that top as of the atom's charge. Counted from the Fermi level, as most spectra are, the line would lie higher by up to that top's real distance from the conduction band. The top is r²SCAN's, whose error differs between kinds of state, so a small shift between two crystals with unlike tops may be the functional's.", "The sites of Se are numbered as the structure lists them, and a value without a site is the mean over its atoms.", "A positive shift is a higher binding energy than the reference's. The initial-state part is from the level's depth in the ground state, and the screening part is positive where the hole is screened less well than in the reference. Satellites, vibrations and surfaces are left out.", "The level's depth is from the crystal's own cell, and the screening part from two runs of the supercell with the same settings, with the hole and without. There the hole's atom is a species of its own, and the others may have softer PAW files.", "The reference was calculated at its measured structure.", "The remaining notes are on the crystal's structure and ground state.", "The gap in r²SCAN+rVV10 is typically 20 to 30% too narrow, by our tests."], "structure": {"cell": {"a": 6.302, "b": 16.984, "c": 6.173, "beta": 100.23}, "sites": [["Si", "4e", 0.1231, 0.0644, 0.1221], ["Si", "4e", 0.3649, 0.1951, 0.3578], ["Se", "4e", 0.0084, 0.0488, 0.7524], ["Se", "4e", -0.0024, 0.6809, 0.2584], ["Se", "4e", 0.4929, 0.1918, 0.7288], ["Se", "4e", 0.4856, 0.0778, 0.2434]], "relaxed_in": "r²SCAN+rVV10", "starting_structure": "a calculated one from the Materials Cloud three-dimensional crystals database, as copied in the data set Massive Atomic Diversity"}, "values": {"binding_energy_from_the_valence_band_top_eV": 53.54, "binding_energy_shift_eV": 0.44, "initial_state_part_eV": -0.56, "screening_part_eV": 1.0, "binding_energy_from_the_valence_band_top_by_site_eV": {"Se1": 53.51, "Se2": 53.55, "Se3": 53.55, "Se4": 53.53}, "binding_energy_shift_by_site_eV": {"Se1": 0.41, "Se2": 0.45, "Se3": 0.45, "Se4": 0.43}, "initial_state_part_by_site_eV": {"Se1": -0.6, "Se2": -0.55, "Se3": -0.52, "Se4": -0.57}, "screening_part_by_site_eV": {"Se1": 1.01, "Se2": 1.0, "Se3": 0.97, "Se4": 1.01}, "counted_from": "the valence band's top", "reference_counted_from": "the Fermi level"}, "ground_state": {"method": "r²SCAN+rVV10", "program": "our DFT code", "energy_above_hull_meV_per_atom": 0, "magnetic_order": "none"}, "run_times": {"this_property": ["Our DFT code, r²SCAN DFPT permittivity and Born charges with their ground state (24 atoms, 30 k-points, 30-point k-mesh for the density and further k-points of its own for the field's response): 68 s on 16 vCPUs (AMD EPYC).", "pydefect, image-charge correction: 1 s on 4 vCPUs (AMD EPYC).", "Its runs, timed or not, include those on its reference."]}}